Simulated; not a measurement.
{"formula": "ScPd7Au4", "space_group": "P-1", "property": "Mössbauer parameters", "of": {"nucleus": "197Au"}, "method": {"name": "r²SCAN", "program": "dft", "known_error": "Those of linear gold(I) were 11 to 38% too small, and those of square-planar gold(III) up to 1.9 mm/s off, most of all where the measured one is near zero."}, "notes": ["Spin–orbit coupling is left out, which can move the gradients at and beside Au. In our tests it moved some heavy elements' by next to nothing, and Bi's in Bi₂Se₃ by over half."], "caution": "Some of these results are doubtful; see the notes after them.", "values": {"sites": {"Au1": {"isomer_shift_mm_per_s": null, "quadrupole_splitting_mm_per_s": 0.89, "Vzz_1e21_V_per_m2": 8.29, "asymmetry": 0.27, "Vzz_axis": "along its bonds to Pd and Sc"}, "Au2": {"isomer_shift_mm_per_s": null, "quadrupole_splitting_mm_per_s": -0.19, "Vzz_1e21_V_per_m2": -1.79, "asymmetry": 0.24, "Vzz_axis": "towards a neighbouring Pd"}}}, "structure": {"cell": {"a": 4.896, "b": 5.664, "c": 7.518, "alpha": 101.7, "beta": 109.12, "gamma": 90.35}, "sites": [["Sc", "1a", 0, 0, 0], ["Pd", "1c", 0, 0.5, 0], ["Pd", "2i", 0.0019, 0.6742, 0.674], ["Pd", "2i", 0.4963, 0.0799, 0.3277], ["Pd", "2i", 0.4986, 0.2487, 0.0003], ["Au", "2i", 0.001, 0.1702, 0.6671], ["Au", "2i", 0.4989, 0.5783, 0.3306]], "relaxed_in": "r²SCAN", "starting_structure": "a calculated one from the Alexandria database"}, "ground_state": {"method": "r²SCAN", "program": "dft", "energy_above_hull_meV_per_atom": 13, "magnetic_order": "none"}, "notes_on_the_results": {"notes": ["The parameters are for atoms at rest. Velocities are for the γ ray of 77.3 keV. The splitting has the sign of eQVzz, for the ground level's tabulated quadrupole moment Q of +547 mb (Stone, IAEA, INDC(NDS)-0833, 2021). A site's number counts its element's sites in the structure's order.", "At Au1 the isomer shift comes out as +1.27 mm/s.", "At Au2 the isomer shift comes out as +0.69 mm/s.", "At Au2, a coarser mesh of k-points changes the quadrupole splitting by 0.03 mm/s.", "By Löwdin's projections in the DFT code, Au1's d orbitals hold 9.71 electrons, and dxy + dx²−y² − (dxz + dyz)/2 − dz² is +0.03, with z along the axis of Vzz; Au2's d orbitals hold 9.72 electrons, and dxy + dx²−y² − (dxz + dyz)/2 − dz² is 0.00, with z along the axis of Vzz. These counts move charge from anions to cations, so they compare only between sites with like neighbours, and to about 0.03 electron. A positive imbalance makes Vzz more positive, but uneven p orbitals, which aren't counted, often outweigh it.", "The isomer shift is against a source in Pt, from the density at the nucleus by a straight line that is fitted to the measured shifts of 12 sites. It misses those by nearly a fifth of their range, so the shift isn't given as a value."]}, "run_times": {"this_property": ["r²SCAN single point with electric field gradients (12 atoms, 1,056 k-points): 57 s on 16 vCPUs (Intel Xeon).", "r²SCAN single point with electric field gradients on a coarser k-mesh as a check (12 atoms, 480 k-points): 24 s on 16 vCPUs (Intel Xeon).", "r²SCAN single point (12 atoms, 480 k-points): 50 s on 16 vCPUs (AMD EPYC).", "Together these used 35 vCPU-minutes."]}}